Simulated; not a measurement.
{"formula": "LiSrAgGeS4", "space_group": "I-4", "property": "band gap", "method": {"name": "HSE06, without phonons or spin–orbit coupling, but for the values that name the coupling", "program": "dft", "known_error": "In our tests on 80 compounds of Cu or Ag, HSE06 missed the measured gap by 0.35 eV on average, and was usually too narrow."}, "notes": ["Coordinates of k are in the reciprocal axes of the conventional cell."], "values": {"band_gap_eV": 2.44, "gap_type": "direct", "valence_top_at": "zone-boundary point k = (0, 0, 1)", "conduction_bottom_at": "zone-boundary point k = (0, 0, 1)", "least_direct_gap_eV": 2.44, "band_gap_with_spin_orbit_eV": 2.43}, "structure": {"cell": {"a": 6.679, "c": 7.802}, "sites": [["Li", "2a", 0, 0, 0], ["Ag", "2b", 0, 0, 0.5], ["Sr", "2c", 0, 0.5, 0.25], ["Ge", "2d", 0, 0.5, 0.75], ["S", "8g", 0.1846, 0.2987, 0.9112]], "relaxed_in": "r²SCAN", "starting_structure": "a calculated one from the Open Quantum Materials Database"}, "ground_state": {"method": "r²SCAN", "program": "dft", "energy_above_hull_meV_per_atom": 1, "band_gap_eV": 1.73, "magnetic_order": "none"}, "notes_on_the_results": {"notes": ["The gap with spin–orbit coupling is HSE06's, less the 0.01 eV that the coupling takes from the gap in r²SCAN on this structure."]}, "run_times": {"this_property": ["HSE06 single point (8 atoms, 4×4×4 k-mesh): 10 s on 16 vCPUs (AMD EPYC).", "r²SCAN+SOC single point with band energies (8 atoms, 4×4×4 k-mesh, with a search for the band edges over many further k-points): 17 s on 16 vCPUs (AMD EPYC).", "Together these used 7.2 vCPU-minutes.", "Of these, the runs added for a study of the band edges with spin–orbit coupling (methods run: r²SCAN+SOC) used 4.5 vCPU-minutes.", "A calculation may also rest on runs that weren't added for it."]}}